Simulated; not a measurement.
{"step": "Ru(EtCp)(dmpd)* + O* → Ru(cyclo[C(CH2CH3)CCHCHCH])(dmpd)* + OH*", "abbreviations": {"dmpd": "2,4-dimethylpentadienyl, C7H11", "EtCp": "ethylcyclopentadienyl, C7H9"}, "face": "Ru(10-15)", "about": "Part of a network of reactions for the thermal atomic layer deposition of Ru on itself. The slab was cut from the crystal at rev-vdW-DF2's lattice (a = 2.711, c = 4.276 Å), and is 7.2 Å thick, with its lowest 50% of atoms held. It has narrow (0001) terraces, between steps of both close-packed sorts. In rev-vdW-DF2's tests of this slab with Cl, CO and an adatom, a finer k-mesh than the energies' moved an energy of adsorption by up to 0.01 eV (0.6%), a wider cell (where the site was the same) by 0.01 eV (0.6%), and more held layers by 0.13 eV (7.0%), where the percentages are of those energies' mean size.", "method": "Plane-wave PAW DFT in our DFT code. rev-vdW-DF2 made the structures and vibrations, from starts that learned potentials proposed, and r²SCAN+rVV10, optB88-vdW and RPBE are single points on those structures. optB88-vdW is close kin to rev-vdW-DF2, so their agreement shows little, and RPBE has no dispersion, so it binds large fragments too weakly. A star marks what is adsorbed. Each fragment is alone in its cell on a clean face, where a film that grows is crowded and rough. Energies are electronic, with no zero-point energy unless they say so. The slab is Ru100, with its lowest 50 atoms held, in a cell of 1.69 nm² by 25 Å, with a dipole correction. Its k-mesh is 2×2 shifted for structures and 2×2 shifted for energies, which are extrapolated from a Gaussian smearing of 0.2 eV. Each energy had a search for lower electronic states. rev-vdW-DF2's also tested for a magnet, and the other methods have spin only where it found one. Wavenumbers are with the slab held still, so by the reduced mass the stretch of a bond to one of its atoms is too low, by up to about half where that atom is much the lighter. Reactants and products are each at their lowest found, and apart, from runs that aren't among those timed here. For a metal complex that any cycle doses, a whole silane, H2, O2, O3 and N2O, that is only among the forms in which it lands from the gas. Atoms count as bonded within 1.22 times the sum of their covalent radii plus 0.1 Å, and hollows of different stacking aren't told apart.", "search": "The learned potential PET-MAD began 18 scans and 40 guesses with the bonds half made, and refined the lowest, which it also tried at 24 other places. Another learned potential climbed from 32 copies of the lowest tops. A second search began from a low pose of Ru(EtCp)(dmpd)* that DFT had relaxed. DFT tried 4 of the lowest paths, and a lower one may exist. Moves between sites and conformers are taken to be faster than the step. One calculator jumped between all these structures, which is the likely cause of any warning on its trajectory's energy.", "known_errors": ["Against 15 barriers of small molecules on Ru, Rh, Ir and NiAl, derived from measurements (three are those of functionals that match molecular beams, one of them RPBE), the mean absolute error was 0.41 eV (46% of the mean size) in rev-vdW-DF2, 0.50 (55%) in r²SCAN+rVV10, 0.35 (39%) in optB88-vdW and 0.16 (18%) in RPBE. On average rev-vdW-DF2 put the 7 from the gas 0.56 eV (77%) too low, the 5 splittings on the surface 0.29 eV (31%) too low and the 3 recombinations 0.28 eV (22%) too high. In rev-vdW-DF2, 29 differences between them of over 0.2 eV (0.87 on average) were 58% off, and 86% had the right sign. So rev-vdW-DF2 missed our pass mark (0.2 eV and 25%, with differences under 50% off and 85% right in sign). RPBE met it. Trends between faces are barely tested. No measured case had a halogen, a precursor or a large ligand, or was on Mo or a silicide.", "In all 26 whole reactions that were checked against tabulated enthalpies (of metal halides, carbonyls and RuO₄), all four methods put the way from the gaseous precursor to the film too far uphill, by a mean 1.6 to 1.9 eV a molecule (47% to 57% of the mean size). Their spread doesn't show this error, and how it's shared among the steps is unknown.", "A random 162 steps were searched again on PET-MAD alone, about three times as hard and from another seed. In rev-vdW-DF2 its top was over 0.1 eV lower (about 14% of a typical barrier) in 24, and that much higher in 11. Only 10 of the lower ones were converged saddles that lead to the products, and those were at most 0.5 eV lower.", "As a test of the program alone, VASP made r²SCAN+rVV10 single points on the same structures for 1099 steps of smaller fragments without spin. Its barriers differed from our DFT code's by a mean 0.004 eV (0.6% of their mean size), and by at most 0.03."], "outcome": "The top is a saddle that was converged on DFT's forces, with a negative curvature along its mode. DFT relaxations from its two sides gave the structures before and after it. Those could stop at 0.05 eV/Å, so either may be a shelf and no true minimum.", "top_above_the_reactants_eV": {"r²SCAN+rVV10": 1.59, "optB88-vdW": 1.62, "RPBE": 2.24}, "reaction_energy_eV": {"r²SCAN+rVV10": -1.3, "optB88-vdW": -0.98, "RPBE": -0.46, "signs": "agree"}, "rates": {"about": "By transition-state theory, at kT/h over the highest in free energy of the top and the two sides, with no tunnelling, diffusion or count of equivalent paths. Where two fragments meet, a constant is per site, and is to be multiplied by both coverages. The adsorbate's atoms vibrate harmonically on a rigid slab, with imaginary modes and those under 50 cm⁻¹ raised to that, which understates the entropy of what is loosely bound.", "°C": [200, 300, 400], "forward": {"rev-vdW-DF2_zero_point_change_to_the_top_eV": -0.23, "rev-vdW-DF2_prefactor_over_the_top_at_300_°C_per_s": "4.0e+12", "log10_rate_constant_per_s": {"rev-vdW-DF2": [-0.8, 1.7, 3.4], "r²SCAN+rVV10": [-2.0, 0.6, 2.5], "optB88-vdW": [-2.3, 0.4, 2.3], "RPBE": [-8.8, -5.0, -2.3], "range": [8.0, 6.7, 5.7], "range_without_RPBE": [1.5, 1.3, 1.1]}}, "backward": {"rev-vdW-DF2_zero_point_change_to_the_top_eV": -0.14, "rev-vdW-DF2_prefactor_over_the_top_at_300_°C_per_s": "1.9e+13", "log10_rate_constant_per_s": {"rev-vdW-DF2": [-13.9, -9.2, -5.8], "r²SCAN+rVV10": [-16.1, -11.0, -7.3], "optB88-vdW": [-13.0, -8.4, -5.1], "RPBE": [-14.1, -9.3, -5.9], "range": [3.1, 2.6, 2.2], "range_without_RPBE": [3.1, 2.6, 2.2]}}}, "in_rev-vdW-DF2": {"apart": {"Ru(EtCp)(dmpd)*": "Ru to 3 Ru; C to 1 Ru (×4)", "O*": "O to 2 Ru", "Ru(cyclo[C(CH2CH3)CCHCHCH])(dmpd)*": "Ru to 5 Ru; C to 1 Ru (×9); H to 1 Ru", "OH*": "O to 2 Ru"}, "along_the_path": {"before": {"eV_against_the_top_on_the_structures_mesh": -0.94, "parting_C34–H35_Å": 1.1, "forming_H35–O36_Å": 2.37, "bonded": "Ru to 5 Ru; C to 1 Ru (×3); C to 2 Ru (×2); H to 1 Ru; O to 2 Ru"}, "top": {"eV_against_the_top_on_the_structures_mesh": 0.0, "parting_C34–H35_Å": 1.46, "forming_H35–O36_Å": 1.26, "bonded": "Ru to 5 Ru; C to 1 Ru (×3); C to 2 Ru; H to 1 Ru; O to 2 Ru"}, "after": {"eV_against_the_top_on_the_structures_mesh": -1.05, "parting_C34–H35_Å": 2.96, "forming_H35–O36_Å": 0.98, "bonded": "Ru to 5 Ru; C to 1 Ru (×3); H to 1 Ru; C to 2 Ru; O to 2 Ru"}}, "at_the_top": {"bonds_to_the_slab_Å": {"Ru1–Ru(s)": [2.66, 2.67, 2.68, 2.7, 2.72], "C2–Ru(s)": [2.15], "C10–Ru(s)": [2.17], "C27–Ru(s)": [2.21], "C34–Ru(s)": [2.15, 2.3], "H35–Ru(s)": [1.93], "O36–Ru(s)": [1.95, 2.12]}, "own_bonds_Å": {"C2–C5": 1.43, "C5–C6": 1.51, "C5–C10": 1.47, "C10–H11": 1.15, "Ru1–C12": 2.25, "C10–C12": 1.51, "Ru1–C13": 2.17, "C12–C13": 1.44, "C12–C16": 1.52, "C20–C24": 1.53, "C24–C27": 1.51, "Ru1–C28": 2.31, "C27–C28": 1.47, "Ru1–C30": 2.27, "C28–C30": 1.44, "C30–C32": 1.41, "C27–C34": 1.47, "C32–C34": 1.44}, "bader_charge_e": -1.3, "bader_charges_e": {"Ru1": 0.3, "C2": -0.17, "C5": -0.06, "C6": 0.01, "C10": -0.15, "C12": -0.07, "C13": -0.18, "C16": 0.03, "C20": 0.02, "C24": 0.07, "C27": -0.1, "C28": -0.12, "C30": -0.12, "C32": -0.06, "C34": -0.37, "O36": -0.94}, "work_function_eV": {"clean": 4.87, "with_it": 4.21}, "d_band_centre_of_the_bonded_atoms_when_clean_eV": -1.42, "largest_move_of_a_slab_atom_Å": 0.13, "wavenumbers_cm-1": "1591i 55 63 71 85 94 102 110 128 138 150 156 160 175 184 203 212 226 241 255 259 282 295 316 319 338 351 389 413 424 435 480 513 532 562 565 579 655 664 715 749 751 764 786 816 827 834 847 867 902 916 945 957 963 965 978 996 1007 1010 1028 1036 1040 1062 1109 1149 1169 1193 1203 1247 1259 1278 1295 1309 1316 1341 1344 1349 1350 1358 1384 1384 1403 1404 1418 1422 1430 1430 1437 1445 2399 2840 2862 2875 2902 2907 2932 2959 2963 2964 2977 2999 3006 3015 3029 3048 3064 3093 3150"}}, "notes": ["Whatever has over nine atoms other than H is in a wider cell than the rest. Each energy is taken against its own cell's clean slab."], "doubts": ["Some of these results are doubtful; see the notes after them."], "notes_on_the_results": {"doubts": ["Ru(cyclo[C(CH2CH3)CCHCHCH])(dmpd)* has a ring that lies on the slab, and holds its Ru by only one carbon, so it's well on the way to splitting."]}, "run_times": ["a search for a fragment's poses with the learned potential PET-MAD (135 atoms): 2,777 s on 16 vCPUs (AMD EPYC).", "a search for a step's saddles with the learned potential PET-MAD, 2 runs (136 atoms): 2,312 to 3,284 s each on 16 vCPUs (AMD EPYC, Intel Xeon).", "rev-vdW-DF2 search for a saddle and its ends in our DFT code, with the learned potential PET-MAD choosing the steps, 3 runs (136 atoms): 2,026 to 3,573 s each on 16 vCPUs (AMD EPYC, Intel Xeon).", "rev-vdW-DF2 relaxation of a slab in our DFT code (100 atoms): 60 s on 16 vCPUs (AMD EPYC).", "rev-vdW-DF2 single point on a slab in our DFT code, with a search for lower electronic states, 3 runs (100 to 136 atoms): 44 to 723 s each on 16 vCPUs (AMD EPYC).", "r²SCAN+rVV10 single point on a slab in our DFT code, with a search for lower electronic states, 2 runs (100 to 136 atoms): 226 to 370 s each on 16 vCPUs (AMD EPYC).", "optB88-vdW single point on a slab in our DFT code, with a search for lower electronic states, 2 runs (100 to 136 atoms): 54 to 109 s each on 16 vCPUs (AMD EPYC).", "RPBE single point on a slab in our DFT code, with a search for lower electronic states, 2 runs (100 to 136 atoms): 59 to 73 s each on 16 vCPUs (AMD EPYC, Intel Xeon).", "searches for saddles and their ends with a learned potential, and not DFT (136 atoms): 25 s on one shared H100.", "rev-vdW-DF2 force constants of an adsorbate by finite differences in our DFT code, 6 runs (136 atoms): 1,672 to 4,998 s each on 16 vCPUs (AMD EPYC, Intel Xeon)."]}